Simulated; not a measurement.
{"formula": "Ti3MoGa2C2", "space_group": "P3m1", "property": "orbital make-up of the electronic states", "method": {"name": "r²SCAN, with Löwdin's projections of the states", "program": "our DFT code", "known_error": "In our tests on 61 crystals, our DFT code and VASP agreed within 0.05 eV on a centre and 1 point on a share nine times in ten, but another choice of orbitals often changes a share by 10 to 60% of itself, and typically moves a centre by 0.1 eV, or by 0.3 for an early metal's d and 0.7 for a metal's p."}, "notes": ["Our DFT code projects the states on free atoms' orbitals, made orthogonal by Löwdin's method, and our own script averages over energy, so counts and shares are approximate.", "A shell's centre is the mean energy of the middle 80% of its filled states, over all its element's atoms, and its marks are the means around their 10% and 90% points. Its count includes its share of the bonds, so a formally empty shell has one too.", "Energies are from the Fermi level, and states are counted down to −17 eV. A shell may have gaps between its marks, so its centre is a mean and needn't be a level. Weight in a distant band can pull a mark far out, and the centre too.", "Densities of states are of both spins, and are converged to about 5%, except beside narrow peaks and in dips. Those at the Fermi level are averaged over about 0.1 eV, so beside a steep edge they take in its tail.", "The rest of the states lies in shells that aren't named, such as most elements' outer s, or in no orbital, as between the atoms. Most metals' empty p shells aren't projected on, so their neighbours' counts and shares take in part of that weight."], "values": {"filled_shells": {"Ti 3d": {"electrons_per_atom": 2.8, "centre_eV": -2.49, "lower_mark_eV": -6.7, "upper_mark_eV": -0.5}, "Mo 4d": {"electrons_per_atom": 5.1, "centre_eV": -3.28, "lower_mark_eV": null, "upper_mark_eV": -0.7}, "Ga 4s": {"electrons_per_atom": 1.2, "centre_eV": -6.18, "lower_mark_eV": -8.9, "upper_mark_eV": -2.8}, "Ga 4p": {"electrons_per_atom": 2.2, "centre_eV": -2.87, "lower_mark_eV": null, "upper_mark_eV": -1.0}, "C 2p": {"electrons_per_atom": 3.3, "centre_eV": -4.06, "lower_mark_eV": -5.7, "upper_mark_eV": -2.4}}, "states_at_the_fermi_level_per_eV_per_atom": 0.24, "mean_states_per_eV_per_atom_in_ranges_from_the_fermi_level": {"−1.5 to 0 eV": 0.47, "−0.3 to 0 eV": 0.29, "0 to 0.3 eV": 0.36, "0 to 1.5 eV": 0.53}, "shares_at_the_fermi_level_percent": {"Ti 3d": 63, "Mo 4d": 18, "Ga 4p": 12, "C 2p": 3, "Ga 4s": 1, "the rest": 3}, "states_at_the_fermi_level_per_eV_per_atom_of_its_element": {"Ti 3d": 0.41, "Mo 4d": 0.36, "Ga 4s": 0.008, "Ga 4p": 0.12, "C 2p": 0.026}}, "structure": {"cell": {"a": 3.053, "c": 13.294}, "sites": [["Ti", "1a", 0, 0, 0], ["Ti", "1a", 0, 0, 0.3287], ["Ti", "1b", "1/3", "2/3", 0.5016], ["Mo", "1b", "1/3", "2/3", 0.8264], ["Ga", "1a", 0, 0, 0.665], ["Ga", "1b", "1/3", "2/3", 0.1642], ["C", "1c", "2/3", "1/3", 0.4145], ["C", "1c", "2/3", "1/3", 0.9155]], "relaxed_in": "r²SCAN", "starting_structure": "a calculated one from the Open Quantum Materials Database"}, "ground_state": {"method": "r²SCAN", "program": "our DFT code", "energy_above_hull_meV_per_atom": 24, "magnetic_order": "none"}, "notes_on_the_results": {"notes": ["Part of Mo 4d lies far down, among the s bands, which pull its lower mark down to −7.5 eV, so that isn't given as a value.", "Part of Ga 4p lies far down, among the s bands, which pull its lower mark down to −7.4 eV, so that isn't given as a value.", "Within 1.5 eV of the Fermi level the density of states, per eV and atom and averaged over about 0.1 eV, is highest (0.74) at −1.35 eV. It stays above half of that from −1.78 to −0.48 eV, which reaches beyond those 1.5 eV. Within 1.5 eV of the Fermi level it is lowest (0.24) at the Fermi level."]}, "run_times": {"this_property": ["Our DFT code, r²SCAN single point with density of states (8 atoms, 507 k-points, 3,125-point k-mesh for the density of states): 20 s on 16 vCPUs (AMD EPYC)."]}}